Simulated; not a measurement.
{"series": "Si on Al in AlSb", "what_changes": "the dopant's concentration, and with it the shape of its ordered array", "about": "These values are gathered from the members' own records, and the series may have further members that aren't given here. A pair of members is compared in the methods that have both. The methods disagree on it if two put it in opposite orders, each by more than any stated margin, and it's otherwise too close to tell if one is within that margin. Signs are counted likewise. A percentage is null where the mean size is within the margin. Agreement between methods doesn't show that they're right.", "quantities": [{"quantity": "free electrons for each dopant, with holes negative", "methods_and_checks": ["Plane-wave PAW calculations in VASP 6.6.1 (our patched build) of ordered supercells with the undoped lattice, on r²SCAN's structures (with rVV10 in a layered host), with no spin–orbit coupling. Our own script unfolds their bands onto the host's."], "members": [{"member": "1.56% of the Al sites (2.7×10²⁰ cm⁻³)", "note": "In TASK it has a moment. In r²SCAN, TASK and LAK a band edge isn't well defined.", "r²SCAN": 0.0, "TASK": 0.0, "LAK": 0.0}, {"member": "3.12% of the Al sites (5.4×10²⁰ cm⁻³)", "note": "In HSE06 and TASK it has a moment. In r²SCAN and LAK its carriers are neither clearly free nor clearly bound. In HSE06, r²SCAN, TASK and LAK a band edge isn't well defined.", "HSE06": 0.0, "TASK": 0.0}, {"member": "6.25% of the Al sites (1.1×10²¹ cm⁻³)", "note": "In TASK it has a moment. In HSE06, r²SCAN and LAK its carriers are neither clearly free nor clearly bound. In HSE06, r²SCAN, TASK and LAK a band edge isn't well defined.", "TASK": 0.0}]}, {"quantity": "the lattice's mean linear strain over the dopants' density, in Å³", "methods_and_checks": ["r²SCAN in VASP 6.6.1 (our patched build): the stress of an ordered supercell, relaxed at the undoped lattice, over the host's stiffness. Against measured lattices, for 17 dopants in Si, Ge, diamond, GaAs, GaSb and two oxides, the median error in the strain over the dopants' density was 0.25 Å³, or 9%, with every sign right, which passed our check. In those oxides, Nb's in SrTiO₃ was 1% too large, and Sn's in In₂O₃ 37% too small. It has no layered host."], "members": [{"member": "1.56% of the Al sites (2.7×10²⁰ cm⁻³)", "note": "In TASK it has a moment. In r²SCAN, TASK and LAK a band edge isn't well defined.", "r²SCAN": -0.37}, {"member": "3.12% of the Al sites (5.4×10²⁰ cm⁻³)", "note": "In HSE06 and TASK it has a moment. In r²SCAN and LAK its carriers are neither clearly free nor clearly bound. In HSE06, r²SCAN, TASK and LAK a band edge isn't well defined.", "r²SCAN": -0.3}, {"member": "6.25% of the Al sites (1.1×10²¹ cm⁻³)", "note": "In TASK it has a moment. In HSE06, r²SCAN and LAK its carriers are neither clearly free nor clearly bound. In HSE06, r²SCAN, TASK and LAK a band edge isn't well defined.", "r²SCAN": -0.34}]}]}